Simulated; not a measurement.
{"formula": "As2S3", "space_group": "P-1", "property": "spin–orbit splittings at the band edges", "method": {"name": "r²SCAN with spin–orbit coupling", "program": "dft", "known_error": "In our tests on 11 semiconductors with no atom heavier than tellurium, r²SCAN's split-off energies were typically 5% under the measured ones (in Carrier and Wei, arXiv:cond-mat/0403409), while its gaps are usually too narrow, and its spin splittings have had only one test against measurement (Sakano et al., arXiv:1205.3005)."}, "notes": ["The bands, and so the gap, were made self-consistent with spin–orbit coupling, with no atom moved.", "The crystal has an inversion, which with time reversal keeps every level twofold, so no band's spins are split.", "Coordinates of k are in the reciprocal axes of the conventional cell.", "The remaining notes are on the crystal's structure and ground state.", "A real form can lie above another if it is made at high pressure or temperature. DFT can also misrank two forms, as r²SCAN puts rutile above anatase, and hcp Co above bcc.", "The gap in r²SCAN+rVV10 is typically 20 to 30% too narrow, by our tests."], "values": {"r²SCAN_gap_without_the_coupling_eV": 2.05, "r²SCAN_gap_with_the_coupling_eV": 2.05, "valence_top_at": "Γ", "conduction_bottom_at": "near k = (−0.36, 0.39, 0.02)", "valence_spin_splitting_meV": 0, "valence_spin_splitting_coefficient_α_eV_Å": 0, "conduction_spin_splitting_meV": 0, "conduction_spin_splitting_coefficient_α_eV_Å": 0}, "measured": ["Measured on As2S3 (phase not stated): band gap 2.44 eV.", "Measured on As2S3 (amorphous): optical gap 2.32 eV (300 K, liquid quenched).", "Measured on As2S3 (amorphous): optical gap 2.32 eV (298 K, Tauc gap)."], "structure": {"cell": {"a": 5.759, "b": 8.808, "c": 10.269, "alpha": 77.9, "beta": 76.13, "gamma": 89.86}, "sites": [["As", "2i", 0.0647, 0.137, 0.3317], ["As", "2i", 0.1882, 0.8271, 0.1626], ["As", "2i", 0.3763, 0.6763, 0.834], ["As", "2i", 0.3914, 0.3616, 0.6722], ["S", "2i", 0.0546, 0.2759, 0.6262], ["S", "2i", 0.0987, 0.0803, 0.1213], ["S", "2i", 0.2473, 0.4235, 0.8809], ["S", "2i", 0.2427, 0.3802, 0.2521], ["S", "2i", 0.3112, 0.776, 0.6228], ["S", "2i", 0.4986, 0.1182, 0.7555]], "relaxed_in": "r²SCAN+rVV10", "starting_structure": "a measured one from the Crystallography Open Database"}, "ground_state": {"method": "r²SCAN+rVV10", "program": "dft", "energy_above_hull_meV_per_atom": 6, "magnetic_order": "none"}, "notes_on_the_results": {"notes": ["Without the coupling, neither edge is a threefold level that lies clear of the other bands, so no split-off energy is given.", "The remaining notes are on the crystal's structure and ground state.", "The crystal lies 6 meV per atom above another structure of this formula, a measured one (COD 9008211) in space group P2_1/c."]}, "run_times": {"this_property": ["r²SCAN single point (20 atoms, 24 k-points): 13 s on 4 vCPUs (AMD EPYC).", "r²SCAN single point (20 atoms, 84 k-points): 13 s on 16 vCPUs (AMD EPYC).", "r²SCAN single point with band energies, 3 runs (20 atoms, 24 k-points): from 8 s (bands at 37 k-points) to 22 s (bands at 85 k-points) on 16 vCPUs (AMD EPYC), summing to 41 s.", "r²SCAN+SOC single point with band energies (20 atoms, 24 k-points, with a search for the band edges): 20 min on 16 vCPUs (AMD EPYC).", "Together these used 5.5 vCPU-hours."]}}